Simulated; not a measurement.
{"series": "Ions by the loss of Me from InMeₙ, in the gas", "what_changes": "the number of Me ligands, n", "about": "These values are gathered from the members' own records, and the series may have further members that aren't given here. A pair of members is compared in the methods that have both. The methods disagree on it if two put it in opposite orders, each by more than any stated margin, and it's otherwise too close to tell if one is within that margin. Signs are counted likewise. A percentage is null where the mean size is within the margin. Agreement between methods doesn't show that they're right.", "quantities": [{"quantity": "the threshold at 0 K of dissociative attachment, with the electron on what is lost, in eV", "methods_and_checks": ["A threshold is the least energy that an electron has to bring for the parts at rest, with no barrier or resonance calculated, and a negative one means that the step gives out energy. Single points in PySCF, in a triple-zeta basis with diffuse functions (quadruple zeta for CCSD(T)), on ωB97X-D3(BJ) structures, with a shared spin–orbit shift and, unless the value is vertical, zero-point energy. A member may never have been made. Each ion has the lowest form that any start reached. Other isomers weren't searched for, and may lie lower. Thresholds of attachment aren't checked against measurements."], "members": [{"member": "e⁻ + InMe → In + CH3⁻", "ωB97M-V": 2.17, "PBE0-D3(BJ)": 2.22, "r²SCAN-D4": 2.15, "B2GP-PLYP-D3(BJ)": 2.22, "CCSD(T)": 2.14}, {"member": "e⁻ + InMe2 → InMe + CH3⁻", "ωB97M-V": 1.06, "PBE0-D3(BJ)": 1.19, "r²SCAN-D4": 1.2, "B2GP-PLYP-D3(BJ)": 1.05, "CCSD(T)": 0.97}, {"member": "e⁻ + InMe3 → InMe2 + CH3⁻", "ωB97M-V": 2.68, "PBE0-D3(BJ)": 2.67, "r²SCAN-D4": 2.55, "B2GP-PLYP-D3(BJ)": 2.67, "CCSD(T)": 2.66}], "agreement": {"margin": 0.05, "all methods": {"on_each_member's_sign": {"agree": 3, "disagree": 0}, "on_each_pair's_order": {"agree": 3, "disagree": 0}}, "PBE0-D3(BJ) against ωB97M-V": {"on_each_member's_sign": {"agree": 3, "disagree": 0}, "on_each_pair's_order": {"agree": 3, "disagree": 0}, "mean_difference": 0.0567, "mean_absolute_difference_as_percent_of_the_mean_size": 3.2, "mean_absolute_difference_in_changes_between_members_as_percent_of_their_mean_size": 8.6}, "r²SCAN-D4 against ωB97M-V": {"on_each_member's_sign": {"agree": 3, "disagree": 0}, "on_each_pair's_order": {"agree": 3, "disagree": 0}, "mean_difference": -0.00333, "mean_absolute_difference_as_percent_of_the_mean_size": 4.9, "mean_absolute_difference_in_changes_between_members_as_percent_of_their_mean_size": 16.7}, "B2GP-PLYP-D3(BJ) against ωB97M-V": {"on_each_member's_sign": {"agree": 3, "disagree": 0}, "on_each_pair's_order": {"agree": 3, "disagree": 0}, "mean_difference": 0.01, "mean_absolute_difference_as_percent_of_the_mean_size": 1.2, "mean_absolute_difference_in_changes_between_members_as_percent_of_their_mean_size": 3.7}, "CCSD(T) against ωB97M-V": {"on_each_member's_sign": {"agree": 3, "disagree": 0}, "on_each_pair's_order": {"agree": 3, "disagree": 0}, "mean_difference": -0.0467, "mean_absolute_difference_as_percent_of_the_mean_size": 2.4, "mean_absolute_difference_in_changes_between_members_as_percent_of_their_mean_size": 4.3}}}, {"quantity": "the threshold at 0 K of dissociative ionisation, in eV", "methods_and_checks": ["A threshold is the least energy that an electron has to bring for the parts at rest, with no barrier or resonance calculated, and a negative one means that the step gives out energy. Single points in PySCF, in a triple-zeta basis with diffuse functions (quadruple zeta for CCSD(T)), on ωB97X-D3(BJ) structures, with a shared spin–orbit shift and, unless the value is vertical, zero-point energy. A member may never have been made. Each ion has the lowest form that any start reached. Other isomers weren't searched for, and may lie lower. The check that follows covers only the members that are marked as within it. On 16 measured thresholds of dissociative ionisation (of halomethanes, three hydrides and three carbonyls), ωB97M-V is off by a mean of 0.25 eV (2.1%), which passes the limit of 3% that was set beforehand, as do its trends."], "members": [{"member": "e⁻ + InMe → In⁺ + CH3 + 2 e⁻", "ωB97M-V": 7.98, "PBE0-D3(BJ)": 7.97, "r²SCAN-D4": 7.93, "B2GP-PLYP-D3(BJ)": 7.9, "CCSD(T)": 7.95}, {"member": "e⁻ + InMe2 → InMe⁺ + CH3 + 2 e⁻", "ωB97M-V": 8.52, "PBE0-D3(BJ)": 8.41, "r²SCAN-D4": 8.32, "B2GP-PLYP-D3(BJ)": 8.32, "CCSD(T)": 8.45}, {"member": "e⁻ + InMe3 → InMe2⁺ + CH3 + 2 e⁻", "ωB97M-V": 8.55, "PBE0-D3(BJ)": 8.41, "r²SCAN-D4": 8.31, "B2GP-PLYP-D3(BJ)": 8.41, "CCSD(T)": 8.57}], "agreement": {"margin": 0.05, "all methods": {"on_each_member's_sign": {"agree": 3, "disagree": 0}, "on_each_pair's_order": {"agree": 2, "disagree": 0, "too_close_to_tell": 1}}, "PBE0-D3(BJ) against ωB97M-V": {"on_each_member's_sign": {"agree": 3, "disagree": 0}, "on_each_pair's_order": {"agree": 2, "disagree": 0, "too_close_to_tell": 1}, "mean_difference": -0.0867, "mean_absolute_difference_as_percent_of_the_mean_size": 1.0, "mean_absolute_difference_in_changes_between_members_as_percent_of_their_mean_size": 22.8}, "r²SCAN-D4 against ωB97M-V": {"on_each_member's_sign": {"agree": 3, "disagree": 0}, "on_each_pair's_order": {"agree": 2, "disagree": 0, "too_close_to_tell": 1}, "mean_difference": -0.163, "mean_absolute_difference_as_percent_of_the_mean_size": 2.0, "mean_absolute_difference_in_changes_between_members_as_percent_of_their_mean_size": 33.3}, "B2GP-PLYP-D3(BJ) against ωB97M-V": {"on_each_member's_sign": {"agree": 3, "disagree": 0}, "on_each_pair's_order": {"agree": 2, "disagree": 0, "too_close_to_tell": 1}, "mean_difference": -0.14, "mean_absolute_difference_as_percent_of_the_mean_size": 1.7, "mean_absolute_difference_in_changes_between_members_as_percent_of_their_mean_size": 21.1}, "CCSD(T) against ωB97M-V": {"on_each_member's_sign": {"agree": 3, "disagree": 0}, "on_each_pair's_order": {"agree": 2, "disagree": 0, "too_close_to_tell": 1}, "mean_difference": -0.0267, "mean_absolute_difference_as_percent_of_the_mean_size": 0.5, "mean_absolute_difference_in_changes_between_members_as_percent_of_their_mean_size": 15.8}}}, {"quantity": "the threshold at 0 K of dissociative attachment, with the electron on what remains, in eV", "methods_and_checks": ["A threshold is the least energy that an electron has to bring for the parts at rest, with no barrier or resonance calculated, and a negative one means that the step gives out energy. Single points in PySCF, in a triple-zeta basis with diffuse functions (quadruple zeta for CCSD(T)), on ωB97X-D3(BJ) structures, with a shared spin–orbit shift and, unless the value is vertical, zero-point energy. A member may never have been made. Each ion has the lowest form that any start reached. Other isomers weren't searched for, and may lie lower. Thresholds of attachment aren't checked against measurements."], "members": [{"member": "e⁻ + InMe → In⁻ + CH3", "note": "One determinant may give only part of the spin–orbit lowering of the free In⁻, so thresholds that produce it may be too high.", "ωB97M-V": 1.98, "PBE0-D3(BJ)": 1.77, "r²SCAN-D4": 1.57, "B2GP-PLYP-D3(BJ)": 1.94, "CCSD(T)": 1.9}, {"member": "e⁻ + InMe2 → InMe⁻ + CH3", "ωB97M-V": 1.01, "PBE0-D3(BJ)": 0.9, "r²SCAN-D4": 0.77, "B2GP-PLYP-D3(BJ)": 0.89, "CCSD(T)": 0.87}, {"member": "e⁻ + InMe3 → InMe2⁻ + CH3", "ωB97M-V": 1.5, "PBE0-D3(BJ)": 1.44, "r²SCAN-D4": 1.25, "B2GP-PLYP-D3(BJ)": 1.39, "CCSD(T)": 1.39}], "agreement": {"margin": 0.05, "all methods": {"on_each_member's_sign": {"agree": 3, "disagree": 0}, "on_each_pair's_order": {"agree": 3, "disagree": 0}}, "PBE0-D3(BJ) against ωB97M-V": {"on_each_member's_sign": {"agree": 3, "disagree": 0}, "on_each_pair's_order": {"agree": 3, "disagree": 0}, "mean_difference": -0.127, "mean_absolute_difference_as_percent_of_the_mean_size": 8.5, "mean_absolute_difference_in_changes_between_members_as_percent_of_their_mean_size": 15.5}, "r²SCAN-D4 against ωB97M-V": {"on_each_member's_sign": {"agree": 3, "disagree": 0}, "on_each_pair's_order": {"agree": 3, "disagree": 0}, "mean_difference": -0.3, "mean_absolute_difference_as_percent_of_the_mean_size": 20.0, "mean_absolute_difference_in_changes_between_members_as_percent_of_their_mean_size": 17.5}, "B2GP-PLYP-D3(BJ) against ωB97M-V": {"on_each_member's_sign": {"agree": 3, "disagree": 0}, "on_each_pair's_order": {"agree": 3, "disagree": 0}, "mean_difference": -0.09, "mean_absolute_difference_as_percent_of_the_mean_size": 6.0, "mean_absolute_difference_in_changes_between_members_as_percent_of_their_mean_size": 8.2}, "CCSD(T) against ωB97M-V": {"on_each_member's_sign": {"agree": 3, "disagree": 0}, "on_each_pair's_order": {"agree": 3, "disagree": 0}, "mean_difference": -0.11, "mean_absolute_difference_as_percent_of_the_mean_size": 7.3, "mean_absolute_difference_in_changes_between_members_as_percent_of_their_mean_size": 6.2}}}]}